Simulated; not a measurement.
{"material": "amorphous SiO₂/largely crystalline HfO₂ with an oxide layer of 75% Be and 25% Li", "family": "dipole layers between amorphous silica and largely crystalline hafnia", "design": {"dopant": "Li", "codopant": "Be", "share": 75}, "added_cations_1e14_per_cm2": {"Be": 5.44, "Li": 1.81}, "method": "Learned potentials made this structure. NEP89 quenched the two films, and PET-MAD relaxed them, and then, with every mass set to 25 u, melted the middle of the stack at 5000 K, held it at 3200 K for 4.5 ps, cooled it to 1400 K in 9 ps and then to 100 K, and relaxed it. r²SCAN at 500 eV (PAW, Γ point, dipole correction) then relaxed it for up to 12 steps, towards 0.12 eV/Å. Atoms tagged 0 stayed where the potentials put them, and those tagged 2 moved as one body. The undoped stacks' and crystalline oxides' values were calculated beforehand in the DFT code, with the same PAW files. A threshold shift is the vacuum step of a blank, which is the same stack with a layer of HfO₂, less this stack's.", "check_against_measurements": "This method missed its check: for six elements, differences between mean shifts were 0.32 V off, where 0.25 was allowed and predicting no change gives 0.44. That supports a large change's direction, and not its size. The other quantities are unchecked. No measured shift was compared for Be. No measured shift was compared for Li.", "limits": "There is no silicon channel, gate metal or fixed charge, and the layer was put at the interface by hand. The potentials have no explicit long-range electrostatics. PET-MAD's energies favour large dipoles more than r²SCAN's do, so it probably exaggerates differences between layers. The slab's free faces can set its gap. The melt's height is fixed by an assumed volume for each oxide, which the added thickness mostly repeats.", "note": "This is one small glass. Its step scatters from glass to glass by 0.6 to 1.2 V, depending on the layer, so only the mean of many is a prediction. A state's shares are as the DFT code divides it among the atoms, and another division would give other shares.", "zero_of_the_shifts": "The blank only adds HfO₂ to HfO₂, which should shift nothing, yet its vacuum step lies 0.26 ± 0.05 V from that of the stack with no layer, for an unknown cause. So the zero of these shifts is unsure by about that much, and those from the blank were mostly more negative than the measured ones. This layer's mean shift is negative from the blank and positive from the stack with no layer, so the calculation doesn't show which way it moves a threshold.", "threshold_shift_of_all_cells_V": {"mean": -0.21, "standard_error": 0.079, "cells": 128, "mean_from_the_stack_with_no_layer": 0.055}, "r2SCAN": {"vacuum_step_hafnia_less_silica_eV": -0.898, "slab_gap_eV": 4.468, "highest_filled_state_shares": {"Si": 0.0, "O": 0.95, "Hf": 0.04, "Li": 0.0, "Be": 0.0}, "lowest_empty_state_shares": {"Si": 0.0, "O": 0.39, "Hf": 0.6, "Li": 0.0, "Be": 0.0}, "threshold_shift_V": -0.885, "largest_force_left_eV_per_angstrom": 0.061, "dopants": {"Be": {"effective_coordination_number": 3.32, "oxygen_bond_angstrom": 1.585, "share_of_its_oxygens_on_Si": 0.47, "share_of_its_oxygens_on_Hf": 0.65}, "Li": {"effective_coordination_number": 3.76, "oxygen_bond_angstrom": 2.067, "share_of_its_oxygens_on_Si": 0.88, "share_of_its_oxygens_on_Hf": 0.25}}, "Si_O_Si_bridges": 42, "oxygens_on_one_Si": 14, "O_O_bonds": 0}, "structure_from_the_learned_potentials": {"cell_angstrom": [10.5, 10.5, 28.0], "elements": "Si Si Si O O Si O Si O O O O O Si O Si O Si O O O Si O O Si O O O O O Si Si Si O Si Si O Si O O O O Si O Si O O O O O Si Si O O O Si Si O O O Si O O Si O O O O O O O O O O Hf O Hf Hf Hf O O Hf O O O O O O Hf Hf O Hf Hf O O Hf Hf O O Hf Hf Hf O O O Hf O Hf O Hf Hf O O O O O Hf O O Hf O O O O O O O O O O Hf O O O O O Hf O O Hf O O O Hf Li O Li O Be Be O O Be Be Be O O O Be", "tags": "011111111000010101011101111100100011001111100111110000000001000010010111211122221121122112212122121221212111221211121122111121211211222121222221111111111111111", "positions_angstrom": [[6.223, 4.49, 6.696], [8.199, 5.423, 11.865], [7.425, 3.733, 9.538], [2.712, 4.216, 13.173], [9.801, 5.27, 11.72], [0.499, 5.982, 10.922], [0.776, 5.019, 9.627], [9.712, 7.48, 15.505], [1.93, 5.938, 11.574], [4.187, 0.811, 6.046], [7.568, 8.087, 6.148], [6.368, 3.982, 8.224], [7.666, 4.291, 5.949], [3.22, 8.507, 12.762], [9.73, 7.758, 7.629], [1.504, 3.118, 13.481], [4.166, 2.169, 8.24], [7.764, 0.248, 13.178], [9.373, 4.705, 7.883], [7.676, 4.501, 13.081], [0.38, 3.473, 14.568], [0.142, 0.787, 12.647], [4.89, 8.663, 6.501], [8.405, 8.508, 15.043], [7.675, 7.632, 13.704], [7.732, 6.949, 12.146], [6.549, 0.604, 16.936], [6.278, 9.192, 10.603], [3.679, 10.112, 8.339], [10.27, 10.38, 7.356], [5.665, 1.868, 11.424], [9.988, 9.17, 8.37], [6.169, 7.696, 6.957], [6.127, 0.39, 8.521], [6.897, 9.435, 9.171], [3.239, 5.6, 12.405], [9.416, 6.224, 5.599], [9.2, 7.764, 6.094], [9.029, 3.256, 9.662], [6.652, 2.6, 10.406], [0.283, 0.594, 14.233], [0.135, 7.555, 10.789], [1.098, 8.884, 10.651], [8.571, 9.499, 9.047], [10.389, 3.931, 8.895], [4.644, 5.567, 11.708], [7.404, 5.116, 10.448], [0.898, 2.224, 12.242], [4.704, 9.145, 12.815], [7.624, 0.5, 14.747], [9.216, 4.729, 6.253], [3.746, 9.859, 6.719], [6.428, 7.874, 8.58], [5.076, 3.48, 6.091], [2.205, 9.547, 6.179], [0.645, 10.102, 6.023], [0.906, 2.618, 6.354], [0.977, 9.071, 8.99], [0.717, 1.18, 5.551], [2.574, 8.533, 11.267], [3.995, 2.358, 6.62], [5.842, 6.102, 6.658], [2.51, 2.918, 6.228], [4.596, 0.791, 9.002], [4.517, 1.061, 10.592], [0.59, 2.769, 7.974], [10.373, 3.712, 5.677], [0.593, 10.15, 11.533], [10.183, 8.895, 5.328], [6.264, 7.122, 14.289], [2.432, 2.112, 14.414], [3.316, 6.943, 13.436], [9.772, 4.639, 20.85], [7.404, 9.16, 12.943], [10.168, 7.563, 18.475], [7.676, 4.553, 15.847], [1.023, 0.504, 21.143], [6.272, 8.412, 22.24], [2.768, 3.166, 22.242], [6.272, 9.886, 20.85], [2.887, 6.782, 16.541], [9.656, 1.875, 18.598], [6.272, 1.914, 20.657], [9.672, 0.926, 16.784], [5.778, 6.27, 17.044], [4.52, 1.869, 22.615], [1.022, 1.874, 22.615], [4.854, 4.65, 14.98], [6.326, 1.877, 18.481], [9.772, 3.168, 22.242], [2.773, 9.889, 20.856], [8.287, 9.998, 16.565], [6.269, 3.164, 22.242], [8.014, 3.162, 18.632], [1.022, 7.122, 22.616], [9.775, 8.417, 22.244], [4.378, 2.688, 14.351], [2.772, 1.916, 20.657], [2.533, 9.439, 13.888], [4.522, 0.502, 21.142], [4.52, 5.75, 21.135], [8.731, 4.676, 17.503], [6.275, 7.162, 20.653], [2.007, 0.07, 16.478], [8.018, 1.869, 22.613], [0.812, 1.872, 15.832], [8.056, 6.017, 18.945], [2.901, 7.082, 18.541], [8.023, 7.119, 22.609], [1.021, 5.755, 21.139], [6.263, 7.512, 18.592], [1.018, 4.316, 22.669], [7.792, 8.601, 17.995], [0.984, 6.116, 19.003], [2.299, 2.483, 17.166], [4.52, 4.31, 22.663], [2.022, 8.657, 15.844], [10.038, 8.749, 16.715], [9.778, 1.918, 20.658], [2.773, 8.414, 22.242], [9.018, 0.845, 12.394], [5.022, 2.862, 12.494], [0.892, 0.78, 19.055], [4.481, 5.707, 19.05], [8.02, 4.312, 22.664], [8.049, 0.667, 19.015], [9.774, 9.889, 20.855], [10.254, 3.368, 17.348], [1.502, 8.474, 18.154], [6.271, 4.636, 20.85], [2.674, 0.934, 18.177], [6.44, 0.713, 12.298], [4.523, 7.117, 22.609], [2.771, 7.166, 20.655], [9.782, 7.168, 20.656], [4.562, 0.924, 18.951], [8.021, 5.751, 21.138], [8.856, 6.437, 14.348], [2.769, 4.638, 20.853], [8.022, 0.5, 21.142], [4.524, 9.559, 22.667], [8.02, 9.561, 22.668], [1.024, 9.564, 22.672], [4.677, 6.713, 15.376], [5.791, 4.666, 12.886], [4.786, 0.699, 14.714], [5.96, 6.738, 10.7], [4.146, 8.682, 15.519], [5.231, 5.014, 17.926], [4.187, 9.823, 14.418], [6.147, 2.576, 15.24], [4.493, 8.351, 18.58], [6.202, 1.045, 15.425], [6.013, 9.501, 12.046], [8.165, 5.014, 14.458], [5.666, 3.623, 17.536], [0.65, 7.632, 14.792], [9.721, 6.388, 16.806], [6.17, 3.915, 15.958]]}, "structure_after_r2SCAN": {"cell_angstrom": [10.5, 10.5, 28.0], "elements": "Si Si Si O O Si O Si O O O O O Si O Si O Si O O O Si O O Si O O O O O Si Si Si O Si Si O Si O O O O Si O Si O O O O O Si Si O O O Si Si O O O Si O O Si O O O O O O O O O O Hf O Hf Hf Hf O O Hf O O O O O O Hf Hf O Hf Hf O O Hf Hf O O Hf Hf Hf O O O Hf O Hf O Hf Hf O O O O O Hf O O Hf O O O O O O O O O O Hf O O O O O Hf O O Hf O O O Hf Li O Li O Be Be O O Be Be Be O O O Be", "tags": "011111111000010101011101111100100011001111100111110000000001000010010111211122221121122112212122121221212111221211121122111121211211222121222221111111111111111", "positions_angstrom": [[6.223, 4.49, 6.696], [8.316, 5.442, 11.838], [7.448, 3.753, 9.53], [2.792, 4.275, 13.131], [9.922, 5.268, 11.705], [0.607, 5.986, 10.889], [0.796, 5.038, 9.57], [9.854, 7.516, 15.474], [2.091, 5.94, 11.427], [4.187, 0.811, 6.046], [7.568, 8.087, 6.148], [6.368, 3.982, 8.224], [7.666, 4.291, 5.949], [3.302, 8.562, 12.736], [9.73, 7.758, 7.629], [1.608, 3.156, 13.434], [4.166, 2.169, 8.24], [7.862, 0.292, 13.117], [9.373, 4.705, 7.883], [7.789, 4.534, 13.061], [0.481, 3.502, 14.522], [0.226, 0.834, 12.619], [4.89, 8.663, 6.501], [8.585, 8.568, 14.965], [7.818, 7.677, 13.665], [7.877, 6.977, 12.119], [6.701, 0.684, 16.885], [6.295, 9.172, 10.597], [3.679, 10.112, 8.339], [10.27, 10.38, 7.356], [5.698, 1.878, 11.41], [9.988, 9.17, 8.37], [6.169, 7.696, 6.957], [6.127, 0.39, 8.521], [6.899, 9.436, 9.166], [3.35, 5.639, 12.35], [9.416, 6.224, 5.599], [9.2, 7.764, 6.094], [9.049, 3.25, 9.662], [6.666, 2.628, 10.391], [0.367, 0.631, 14.201], [0.229, 7.559, 10.82], [1.154, 8.907, 10.646], [8.571, 9.499, 9.047], [10.389, 3.931, 8.895], [4.778, 5.6, 11.696], [7.491, 5.141, 10.432], [1.004, 2.254, 12.199], [4.791, 9.194, 12.808], [7.724, 0.527, 14.689], [9.216, 4.729, 6.253], [3.746, 9.859, 6.719], [6.428, 7.874, 8.58], [5.076, 3.48, 6.091], [2.205, 9.547, 6.179], [0.645, 10.102, 6.023], [0.906, 2.618, 6.354], [0.977, 9.071, 8.99], [0.717, 1.18, 5.551], [2.649, 8.595, 11.242], [3.995, 2.358, 6.62], [5.842, 6.102, 6.658], [2.51, 2.918, 6.228], [4.596, 0.791, 9.002], [4.54, 1.065, 10.592], [0.59, 2.769, 7.974], [10.373, 3.712, 5.677], [0.641, 10.172, 11.518], [10.183, 8.895, 5.328], [6.402, 7.195, 14.265], [2.532, 2.14, 14.356], [3.399, 6.986, 13.372], [9.912, 4.685, 20.813], [7.528, 9.198, 12.882], [10.306, 7.57, 18.448], [7.818, 4.585, 15.814], [1.163, 0.55, 21.106], [6.412, 8.459, 22.203], [2.908, 3.212, 22.205], [6.412, 9.932, 20.814], [3.025, 6.828, 16.497], [9.777, 1.907, 18.565], [6.411, 1.96, 20.62], [9.807, 0.958, 16.752], [5.898, 6.301, 16.994], [4.66, 1.915, 22.578], [1.162, 1.92, 22.578], [4.983, 4.697, 14.934], [6.463, 1.922, 18.44], [9.911, 3.214, 22.206], [2.913, 9.935, 20.82], [8.418, 10.047, 16.49], [6.408, 3.211, 22.205], [8.146, 3.212, 18.598], [1.162, 7.168, 22.579], [9.915, 8.463, 22.207], [4.474, 2.73, 14.361], [2.912, 1.963, 20.62], [2.625, 9.489, 13.867], [4.661, 0.548, 21.105], [4.659, 5.797, 21.099], [8.873, 4.708, 17.464], [6.415, 7.209, 20.616], [2.132, 0.128, 16.478], [8.157, 1.916, 22.576], [0.932, 1.92, 15.802], [8.226, 6.08, 18.901], [3.034, 7.098, 18.497], [8.162, 7.166, 22.572], [1.161, 5.802, 21.102], [6.388, 7.538, 18.549], [1.158, 4.362, 22.632], [7.843, 8.663, 17.892], [1.112, 6.135, 18.966], [2.465, 2.56, 17.097], [4.66, 4.357, 22.626], [2.146, 8.71, 15.831], [10.16, 8.773, 16.698], [9.918, 1.965, 20.622], [2.912, 8.461, 22.205], [9.104, 0.929, 12.351], [5.071, 2.87, 12.489], [1.031, 0.857, 19.016], [4.611, 5.72, 19.008], [8.16, 4.358, 22.628], [8.179, 0.709, 18.985], [9.914, 9.935, 20.818], [10.391, 3.397, 17.317], [1.635, 8.492, 18.125], [6.411, 4.682, 20.813], [2.814, 1.042, 18.159], [6.521, 0.731, 12.248], [4.663, 7.164, 22.572], [2.91, 7.212, 20.618], [9.922, 7.214, 20.619], [4.706, 0.979, 18.916], [8.16, 5.797, 21.101], [8.987, 6.472, 14.326], [2.908, 4.685, 20.817], [8.161, 0.547, 21.105], [4.664, 9.605, 22.63], [8.16, 9.607, 22.631], [1.164, 9.611, 22.635], [4.804, 6.749, 15.328], [5.903, 4.653, 12.847], [4.903, 0.745, 14.699], [6.066, 6.791, 10.703], [4.264, 8.724, 15.478], [5.348, 5.049, 17.862], [4.31, 9.867, 14.385], [6.291, 2.629, 15.163], [4.62, 8.365, 18.552], [6.334, 1.105, 15.378], [6.1, 9.52, 12.039], [8.304, 5.048, 14.428], [5.795, 3.662, 17.472], [0.797, 7.664, 14.772], [9.861, 6.412, 16.764], [6.314, 3.952, 15.902]]}, "run_times": ["melt and quench of 2 cells with the learned potential PET-MAD, 64 runs (159 atoms): 2,230 to 5,603 s each on 4 vCPUs (AMD EPYC, Intel Xeon).", "r²SCAN relaxation, 128 runs (159 atoms): 107 to 1,411 s each on 16 vCPUs (AMD EPYC, Intel Xeon).", "HSE06 single point, 4 runs (159 atoms): 487 to 757 s each on 16 vCPUs (AMD EPYC, Intel Xeon)."]}